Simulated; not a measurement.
{"formula": "CrTa2O6", "space_group": "P2_1/c", "property": "band gap and magnetic moments under pressure", "method": {"name": "r²SCAN+U (U = 1 eV on Cr), from cells of slightly less and more volume with the shape and atoms relaxed, at 0 K", "program": "dft", "known_error": "In our tests of r²SCAN on nine mostly stiff crystals without moments, the gap's dE/d ln V was on average 1.0 eV from the measured one and its dE/dP 7 meV per GPa, though a soft crystal's error per GPa can be many times that, and those tests say nothing of a magnet's slopes."}, "notes": ["The slopes leave out spin–orbit coupling, which can change them.", "The remaining notes are on the crystal's structure and ground state.", "In our tests on oxides, the gap in r²SCAN with a U missed measured ones by 0.5 eV on average, and was about as often too wide as too narrow.", "r²SCAN+U can choose the wrong magnetic order, or give one to a crystal that really has none."], "caution": "The crystal's structure or ground state is in some doubt; see the notes after the results.", "structure": {"cell": {"a": 4.748, "b": 4.756, "c": 10.319, "beta": 116.14}, "sites": [["Cr", "2a", 0, 0, 0], ["Ta", "4e", 0.3322, 0.0163, 0.3326], ["O", "4e", 0.0266, 0.1867, 0.8264], ["O", "4e", 0.3103, 0.6893, 0.9989], ["O", "4e", 0.3913, 0.226, 0.1839]], "relaxed_in": "r²SCAN+U (U = 1 eV on Cr)", "starting_structure": "a calculated one from the Materials Project"}, "values": {"gap_slope_with_pressure_meV_per_GPa": -54.9, "gap_slope_with_log_volume_eV": 9.29, "least_direct_gap_slope_with_log_volume_eV": 8.1, "log_moment_slope_with_log_volume": 0.26, "hydrostatic_bulk_modulus_GPa": 169}, "ground_state": {"method": "r²SCAN+U", "program": "dft", "energy_above_hull_meV_per_atom": 22, "band_gap_eV": 0.4, "band_gap_with_spin_orbit_eV": 0.38, "magnetic_order": "antiferromagnetic"}, "notes_on_the_results": {"notes": ["With 1% less and more volume (steps of 0.01 in ln V), and the shape and atoms relaxed, in the same magnetic order, the pressure changes by +1.69 and −1.70 GPa, which is a bulk modulus of 169 GPa. Each 1% of volume changes a by 0.34%, b by 0.37% and c by 0.24%, and the angles too.", "The r²SCAN+U gap changes by −97 meV when squeezed and by +89 meV when stretched, so dE/d ln V is 9.29 eV and dE/dP is −54.9 meV per GPa.", "The least direct gap changes by −83 meV when squeezed and by +79 meV when stretched, so its dE/d ln V is 8.10 eV and its dE/dP is −47.9 meV per GPa.", "The integral of the spin density's size, which is 0.45 μB per atom, changes by −0.27% when squeezed and by +0.26% when stretched, so d ln m/d ln V is 0.26.", "The remaining notes are on the crystal's structure and ground state.", "The lowest calculated mixture of competing phases rests on the fitted energy of Cr, with which that metal's compounds are usually off by 0.1 eV for each of its atoms, and seldom by over 0.3. Alloys and other metal-rich compounds of Cr are left out in r²SCAN+U, and one of them might lower the mixture."]}, "run_times": {"this_property": ["r²SCAN+U relaxation in a fixed cell, 9 runs (18 atoms, 180 k-points, spin-polarised): from 31 s (1 step) to 2.0 min (7 steps) on 16 vCPUs (AMD EPYC), summing to 9.5 min.", "r²SCAN+U single point with band energies, 3 runs (18 atoms, 180 k-points, bands at 84 k-points, spin-polarised): 25 to 33 s each on 16 vCPUs (AMD EPYC), summing to 87 s.", "Together these used 2.9 vCPU-hours."]}}